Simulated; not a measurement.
{"formula": "PtGeSe3", "space_group": "C2/m", "property": "Seebeck coefficient against doping and temperature", "of": {"carriers": "electrons"}, "method": {"name": "Boltzmann equation at a constant relaxation time, on HSE06's bands with spin–orbit coupling, as our own script fitted them to its levels and r²SCAN's", "program": "The DFT code and BoltzTraP2 26.3.1", "known_error": "In our tests on 16 doped crystals with gaps under 1 eV in r²SCAN, it missed 66 measured coefficients by 20 μV/K in the median, and nine in ten by under 70. Our checks add no k-points between the lines that a note describes, so a value can occasionally be off by several times what they show, above all where many bands cross near an edge, as in a supercell."}, "notes": ["Each mass is that of one parabolic band with as many electrons and the same conductivity or Seebeck coefficient.", "The values without an axis are for grains of all orientations side by side. In so low a symmetry the axes are the conductivity's principal ones, which are found anew at each doping and temperature.", "While one sign of carrier conducts, the coefficient depends on how the relaxation time changes with energy, and not on its length. The second set of values has scattering in proportion to the density of states, which in doped crystals missed measurements by more, nearly always falling short, and sometimes had the wrong sign.", "Doping only moves the Fermi level in the static crystal's bands, which is crude at 10²¹ per cm³. Phonon drag and polarons are left out, and whether the crystal can be so doped or so heated isn't calculated."], "caution": "The crystal's structure or ground state is in some doubt; see the notes after the results.", "values": {"net_doping_per_cm3": [1e+18, 1e+19, 1e+20, 1e+21], "seebeck_coefficient_microvolt_per_K": {"300 K": [-371, -182, -50, -46], "600 K": [-459, -265, -108, -75], "900 K": [-530, -335, -172, -98]}, "seebeck_coefficient_with_scattering_by_density_of_states_microvolt_per_K": {"300 K": [-329, -145, -19, -21], "600 K": [-408, -214, -45, -10], "900 K": [-456, -260, -79, -9]}, "seebeck_coefficient_by_axis_microvolt_per_K": {"best conducting": {"300 K": [-368, -180, -48, -63], "600 K": [-455, -261, -102, -98], "900 K": [-520, -324, -157, -120]}, "second": {"300 K": [-367, -178, -43, -28], "600 K": [-448, -253, -86, -53], "900 K": [-500, -305, -218, -79]}, "third": {"300 K": [-387, -197, -63, -7], "600 K": [-488, -294, -144, -17], "900 K": [-584, -390, -138, -38]}}, "conductivity_over_relaxation_time_1e18_per_ohm_m_s": {"300 K": [0.076, 0.76, 6.5, 39], "600 K": [0.071, 0.7, 6.1, 38], "900 K": [0.063, 0.63, 5.5, 37]}, "conductivity_over_relaxation_time_by_axis_1e18_per_ohm_m_s": {"best conducting": {"300 K": [0.096, 0.94, 7.7, 68], "600 K": [0.087, 0.86, 7.2, 67], "900 K": [0.075, 0.74, 6.3, 64]}, "second": {"300 K": [0.091, 0.89, 7.0, 36], "600 K": [0.081, 0.79, 6.2, 34], "900 K": [0.065, 0.64, 5.5, 33]}, "third": {"300 K": [0.042, 0.44, 4.9, 14], "600 K": [0.046, 0.47, 5.0, 14], "900 K": [0.05, 0.5, 4.8, 13]}}, "undoped_seebeck_coefficient_microvolt_per_K": {"600 K": -462, "900 K": -342}, "undoped_seebeck_coefficient_with_scattering_by_density_of_states_microvolt_per_K": {"600 K": -939, "900 K": -637}, "undoped_seebeck_coefficient_by_axis_microvolt_per_K": {"best conducting": {"600 K": -314, "900 K": -207}, "second": {"600 K": -801, "900 K": -549}, "third": {"600 K": -240, "900 K": -275}}, "undoped_conductivity_over_relaxation_time_1e18_per_ohm_m_s": {"600 K": 8.4e-06, "900 K": 0.0011}, "undoped_conductivity_over_relaxation_time_by_axis_1e18_per_ohm_m_s": {"best conducting": {"600 K": 1e-05, "900 K": 0.0013}, "second": {"600 K": 8.7e-06, "900 K": 0.0011}, "third": {"600 K": 6.4e-06, "900 K": 0.00095}}, "undoped_carriers_of_each_sign_per_cm3": {"600 K": 82000000000000.0, "900 K": 1.2e+16}, "fermi_level_above_the_conduction_band_bottom_eV": {"300 K": [-0.05, 0.03, 0.19, 0.49], "600 K": [-0.15, -0.02, 0.17, 0.48], "900 K": [-0.28, -0.09, 0.13, 0.46]}, "conductivity_mass_in_electron_masses": {"300 K": [0.37, 0.37, 0.43, 0.72], "600 K": [0.39, 0.4, 0.46, 0.74], "900 K": [0.44, 0.45, 0.51, 0.77]}, "seebeck_mass_in_electron_masses": {"300 K": [0.39, 0.38, 0.36, 1.5], "600 K": [0.38, 0.38, 0.43, 1.3], "900 K": [0.44, 0.45, 0.54, 1.2]}, "highest_power_factor_over_relaxation_time_1e10_W_per_m_K2_s": {"300 K": 8.7, "600 K": 22, "900 K": 35}, "doping_at_that_power_factor_per_cm3": {"300 K": 8e+20, "600 K": 9e+20, "900 K": 9e+20}, "seebeck_coefficient_at_that_power_factor_microvolt_per_K": {"300 K": -52, "600 K": -80, "900 K": -103}, "with_a_coefficient_of_at_least_100_microvolt_per_K": {"highest_power_factor_over_relaxation_time_1e10_W_per_m_K2_s": {"300 K": 2.6, "600 K": 7.3}, "doping_at_that_power_factor_per_cm3": {"300 K": 2e+19, "600 K": 1e+20}, "seebeck_coefficient_at_that_power_factor_microvolt_per_K": {"300 K": -140, "600 K": -101}}, "gap_of_these_bands_eV": 1.34}, "structure": {"cell": {"a": 14.92, "b": 3.645, "c": 9.532, "beta": 107.72}, "sites": [["Pt", "4i", 0.1195, 0, 0.4749], ["Ge", "4i", 0.4169, 0, 0.1936], ["Se", "4i", 0.1289, 0, 0.9721], ["Se", "4i", 0.3189, 0, 0.3513], ["Se", "4i", 0.4155, 0, 0.7042]], "relaxed_in": "r²SCAN+rVV10", "starting_structure": "a calculated one from the Open Quantum Materials Database"}, "ground_state": {"method": "r²SCAN+rVV10", "program": "dft", "energy_above_hull_meV_per_atom": 80, "magnetic_order": "none"}, "notes_on_the_results": {"notes": ["The bands are r²SCAN's, corrected by a fit to HSE06's own levels at 39 k-points. Near the edges the fit misses a point that is left out of it by about 5 meV, on average.", "The bands have a gap of 1.34 eV, against a gap of 0.81 eV in r²SCAN with spin–orbit coupling.", "Within 0.3 eV of their bottom, the conduction bands have minima at the zone-boundary point k = (0, 0, 0.5) (one valley). Here k is in the reciprocal axes of the conventional cell. Valleys with a barrier of under 15 meV between them count as one. Where two bands cross, the interpolation can make the crossing look like a valley.", "The sums count the calculated bands' states within 1.2 eV of the band edges, with BoltzTraP2's limit on the Fermi function's argument (fd._FD_XMAX) set to 60. For the second set, our script finds the mean squared velocity at each energy in bins of 0.005 meV, on up to eight randomly shifted k-meshes.", "BoltzTraP2 interpolated the bands from 1,082 k-points that symmetry leaves distinct, and misses further points near the edges by about 1 meV. The crystal's lattice planes lie up to 9.1 Å apart, so each k-point near a band edge was put on a line of 16 across the zone, at right angles to those planes. As a check, the sums were repeated with lines of half as many, and with a Fourier series that is smoother from one line to the next, each time with other random shifts. That changes the given tables of Seebeck coefficients and conductivities by 1% or less, with a coefficient's size taken as at least 86 μV/K and at most 500.", "The undoped values hang on the gap, and the coefficient above all on the assumption that electrons and holes have the same relaxation time. At 600 and 900 K they hold only for a perfect crystal, since a real one's defects can outnumber so few carriers. At 300 K so few carriers cross the gap that they aren't given.", "The highest power factor is sought among the dopings of 10¹⁷ to 10²¹ per cm³ that give the coefficient the carriers' own sign, and leave the Fermi level within 0.5 eV of the gap. At 300 and 600 K its coefficient is under 100 μV/K in size, so the carriers' own conduction of heat would leave a poor thermoelectric.", "The remaining notes are on the crystal's structure and ground state.", "The crystal's relaxation moved far from the starting structure.", "At its size, the gap in r²SCAN+rVV10 is typically 20 to 40% too narrow, by our tests, and can be under half the real one."]}, "run_times": {"this_property": ["r²SCAN single point, 2 runs (10 atoms): 9 s (60 k-points) and 20 s (180 k-points) on 4 vCPUs (AMD EPYC).", "r²SCAN single point with band energies (10 atoms, 120 k-points, bands at 138 k-points): 13 s on 16 vCPUs (AMD EPYC).", "r²SCAN single point with band energies (10 atoms, 120 k-points, bands at 5 k-points): 15 s on 4 vCPUs (AMD EPYC).", "r²SCAN+SOC single point with band energies, 6 runs (10 atoms, 96 k-points): from 19 s (bands at 9 k-points) to 53 s (bands at 95 k-points) on 16 vCPUs, summing to 3.3 min.", "Gaussian-process model of a hybrid's correction to the bands, 3 runs: 1 s each on 4 vCPUs (AMD EPYC), summing to 3 s.", "HSE06+SOC single point with band energies, 4 runs (10 atoms, 25 k-points, light settings): from 87 s (bands at 9 k-points) to 1.7 min (bands at 6 k-points) on 32 vCPUs (Intel Xeon), summing to 6.3 min.", "r²SCAN+SOC single point with band energies, 10 runs (10 atoms, 96 k-points, bands at 91 k-points): 44 s to 2.4 min each on 16 vCPUs (Intel Xeon), summing to 15 min.", "BoltzTraP2, band interpolation and Boltzmann transport, 3 runs (10 atoms, 8 bands): from 17 s (551 irreducible k-points) to 24 s (1,082 irreducible k-points) on 4 vCPUs (AMD EPYC), summing to 63 s.", "BoltzTraP2, band interpolation and search for valleys (10 atoms, 8 bands, 178 irreducible k-points): 4 s on 4 vCPUs (AMD EPYC).", "Together these used 8.4 vCPU-hours."]}}